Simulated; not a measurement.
{"formula": "Ba8RhAgAu2", "space_group": "P2/m", "property": "orbital make-up of the electronic states", "method": {"name": "r²SCAN, with Löwdin's projections of the states", "program": "our DFT code", "known_error": "In our tests on 61 crystals, our DFT code and VASP agreed within 0.05 eV on a centre and 1 point on a share nine times in ten, but another choice of orbitals often changes a share by 10 to 60% of itself, and typically moves a centre by 0.1 eV, or by 0.3 for an early metal's d and 0.7 for a metal's p."}, "notes": ["Our DFT code projects the states on free atoms' orbitals, made orthogonal by Löwdin's method, and our own script averages over energy, so counts and shares are approximate.", "A shell's centre is the mean energy of the middle 80% of its filled states, over all its element's atoms, and its marks are the means around their 10% and 90% points. Its count includes its share of the bonds, so a formally empty shell has one too.", "Energies are from the Fermi level, and states are counted down to −12 eV, or −17 for Ba 5p. A shell may have gaps between its marks, so its centre is a mean and needn't be a level. Weight in a distant band can pull a mark far out, and the centre too.", "Densities of states are of both spins, and are converged to about 5%, except beside narrow peaks and in dips. Those at the Fermi level are averaged over about 0.1 eV, so beside a steep edge they take in its tail.", "The rest of the states lies in shells that aren't named, such as most elements' outer s, or in no orbital, as between the atoms. Most metals' empty p shells aren't projected on, so their neighbours' counts and shares take in part of that weight.", "The empty d shell of Ba is projected on for the shares, and not for the counts.", "The d shell of Ba is wide enough to take in part of the neighbours' states, so its weight at the Fermi level can be too high.", "These states are calculated without spin–orbit coupling, which would split Au 5d and Ba 5p."], "values": {"filled_shells": {"Ba 5p": {"electrons_per_atom": 6.0, "centre_eV": -14.48, "lower_mark_eV": -14.8, "upper_mark_eV": -14.3}, "Rh 4d": {"electrons_per_atom": 9.1, "centre_eV": -1.88, "lower_mark_eV": -2.0, "upper_mark_eV": -1.7}, "Ag 4d": {"electrons_per_atom": 9.9, "centre_eV": -5.25, "lower_mark_eV": -5.3, "upper_mark_eV": -5.2}, "Au 5d": {"electrons_per_atom": 9.8, "centre_eV": -4.87, "lower_mark_eV": -4.9, "upper_mark_eV": -4.8}}, "states_at_the_fermi_level_per_eV_per_atom": 0.63, "mean_states_per_eV_per_atom_in_ranges_from_the_fermi_level": {"−1.5 to 0 eV": 0.56, "−0.3 to 0 eV": 0.49, "0 to 0.3 eV": 0.86, "0 to 1.5 eV": 1.44}, "shares_at_the_fermi_level_percent": {"Ba 5d": 64, "Rh 4d": 1, "Au 5d": 1, "the rest": 33}, "states_at_the_fermi_level_per_eV_per_atom_of_its_element": {"Ba 5d": 0.61, "Rh 4d": 0.11, "Ag 4d": 0.012, "Au 5d": 0.019}}, "structure": {"cell": {"a": 7.655, "b": 9.627, "c": 7.755, "beta": 90.29}, "sites": [["Ba", "2m", 0.2716, 0, 0.703], ["Ba", "2n", 0.2922, 0.5, 0.6817], ["Ba", "4o", 0.2078, 0.2307, 0.1838], ["Rh", "1a", 0, 0, 0], ["Ag", "1b", 0, 0.5, 0], ["Au", "2l", 0.5, 0.2442, 0.5]], "relaxed_in": "r²SCAN", "starting_structure": "a calculated one from the Alexandria database"}, "ground_state": {"method": "r²SCAN", "program": "our DFT code", "energy_above_hull_meV_per_atom": 12, "magnetic_order": "none"}, "notes_on_the_results": {"notes": ["Within 1.5 eV of the Fermi level the density of states, per eV and atom and averaged over about 0.1 eV, is highest (2.18) at +0.95 eV. Unaveraged, it is under 0.002, as in a gap or a very light band, from about −1.53 to −1.33 eV."]}, "run_times": {"this_property": ["Our DFT code, r²SCAN single point with density of states, 2 runs (12 atoms, 100 k-points, 567-point k-mesh for the density of states): 63 to 78 s each on 16 vCPUs (AMD EPYC).", "Of these, the runs added for the analysis of the shells (methods run: r²SCAN) used 21 vCPU-minutes.", "Of these, the runs added for the analysis of the Fermi level (methods run: r²SCAN) used 17 vCPU-minutes.", "A calculation may also rest on runs that weren't added for it."]}}